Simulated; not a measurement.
{"formula": "W2N", "space_group": "P6_3/mmc", "property": "lattice thermal conductivity", "of": {"temperature_K": 300}, "method": {"name": "the phonons' Boltzmann equation with three-phonon, four-phonon and isotope scattering but none by electrons, and wave-like tunnelling between branches, on forces from r²SCAN", "program": "The DFT code, phono3py 4.13 and FourPhonon 1.3, with our own scripts for the force constants", "known_error": "In our test on six metals, against the lattice's part in published calculations that have the electrons' scattering, three came within 15% and three were about 2 to 4 times too high, and four carbides and nitrides that we checked for their high values were 4 to 9 times too high."}, "notes": ["The conductivity is a mean over directions, for the perfect lattice as it is at 0 K, whether or not that survives to this temperature.", "The force constants were fitted to the forces in 92 randomly displaced supercells, without the long-range forces of Born charges, which need a gap.", "In r²SCAN the crystal has no gap, or one of under 0.1 eV. Heat that electrons carry, which is most of a good metal's, is left out, and so is their scattering of phonons. In our test, InAs, InSb and black phosphorus, whose calculated gaps are under 0.1 eV, came within 13% of their measured conductivities. Cu, TiC and θ-TaN came within 15% of the lattice's part in published calculations that have that scattering, but W was 4 times as high. Al was about 2 to 3.5 times as high as published even without it.", "The strongest bonds set the cubic forces' share, which says little of a loosely held atom.", "The carriers' medians are weighted by the heat that each mode carries, and that of the free path needn't be the product of the other two. These medians follow whichever modes still carry the heat, so more scattering can raise them.", "The carriers' speed along a direction is only its part that way, and the figures that name no direction are of the mean.", "Branches are counted from the lowest at each wavevector.", "The phonons' mesh has 2,205 wavevectors, and a listed mode's share of the heat is that of all its equivalent wavevectors together. The modes nearest Γ also stand for the longer waves that the mesh misses, so their shares, and those of the lowest frequencies, depend on the mesh.", "The grains' walls are taken to scatter every phonon.", "The heat capacity and the diffusivity too are the vibrations' alone.", "The supercells' electrons are smeared by 0.2 eV, which weakens any anomaly that comes from the Fermi surface.", "Wavevectors q are in the reciprocal axes of the conventional cell.", "The values leave out spin–orbit coupling."], "caution": "Some of these results are doubtful; see the notes after them.", "structure": {"cell": {"a": 2.85, "c": 10.33}, "sites": [["W", "4f", "1/3", "2/3", 0.6118], ["N", "2c", "1/3", "2/3", 0.25]], "relaxed_in": "r²SCAN", "starting_structure": "a calculated one from the Alexandria database"}, "values": {"conductivity_W_per_m_K": 120, "conductivity_by_axis_W_per_m_K": {"a": 160, "b": 160, "c": 46}, "isotopically_pure_conductivity_W_per_m_K": 170, "conductivity_in_100_nm_grains_W_per_m_K": 48, "lattice_thermal_diffusivity_mm2_per_s": 43, "isochoric_heat_capacity_MJ_per_m3_K": 2.84, "heat_carriers": {"median_free_path_nm": 140, "median_speed_km_per_s": 2.2, "median_lifetime_ps": 49, "percent_of_heat_capacity_that_carries_half_the_heat": 12}, "heat_carriers_along_the_best_direction": {"median_speed_km_per_s": 1.7, "median_lifetime_ps": 49, "percent_of_heat_capacity_that_carries_half_the_heat": 7.6}, "heat_carriers_along_the_worst_direction": {"median_speed_km_per_s": 1.9, "median_lifetime_ps": 56, "percent_of_heat_capacity_that_carries_half_the_heat": 1.4}, "frequency_below_which_heat_is_carried_cm-1": {"50%": 134, "90%": 185}, "percent_of_heat_by_frequency_cm-1": {"0 to 50": 7, "50 to 75": 6, "75 to 100": 10, "100 to 125": 17, "125 to 150": 26, "150 to 175": 20, "175 to 200": 9, "200 to 225": 4, "over 225": 2}, "percent_of_heat_by_branch": {"1": 11, "2": 10, "3": 14, "4": 11, "5": 10, "6": 6, "7 to 18": 36}, "modes_that_carry_the_most_heat": [{"branch": 3, "at": "q = (1/21, 0, 0)", "equivalent_wavevectors": 6, "frequency_cm-1": 37, "speed_km_per_s": 5.7, "lifetime_ps": 210, "percent_of_heat": 1.6}, {"branch": 3, "at": "q = (1/21, 0, 1/5)", "equivalent_wavevectors": 12, "frequency_cm-1": 51, "speed_km_per_s": 5.3, "lifetime_ps": 110, "percent_of_heat": 1.2}, {"branch": 3, "at": "q = (0, 0, 1/5)", "equivalent_wavevectors": 2, "frequency_cm-1": 41, "speed_km_per_s": 6.2, "lifetime_ps": 330, "percent_of_heat": 1.1}, {"branch": 2, "at": "q = (1/21, 0, 1/5)", "equivalent_wavevectors": 12, "frequency_cm-1": 32, "speed_km_per_s": 3.5, "lifetime_ps": 210, "percent_of_heat": 1.0}, {"branch": 5, "at": "q = (2/21, 1/21, 1/5)", "equivalent_wavevectors": 24, "frequency_cm-1": 99, "speed_km_per_s": 4.7, "lifetime_ps": 58, "percent_of_heat": 0.8}, {"branch": 5, "at": "q = (2/21, 1/21, 2/5)", "equivalent_wavevectors": 24, "frequency_cm-1": 109, "speed_km_per_s": 4.2, "lifetime_ps": 72, "percent_of_heat": 0.8}, {"branch": 7, "at": "q = (1/7, 1/21, 1/5)", "equivalent_wavevectors": 24, "frequency_cm-1": 126, "speed_km_per_s": 4.2, "lifetime_ps": 67, "percent_of_heat": 0.8}, {"branch": 7, "at": "q = (1/7, 1/21, 2/5)", "equivalent_wavevectors": 24, "frequency_cm-1": 134, "speed_km_per_s": 3.9, "lifetime_ps": 63, "percent_of_heat": 0.6}], "heat_capacity_weighted_anharmonic_linewidth_percent_of_frequency": 0.16, "cubic_forces_at_classical_thermal_displacements_percent_of_harmonic": 12, "four_phonon_percent_of_heat_carrying_phonons_scattering": 9, "tunnelling_percent_of_conductivity": 0}, "ground_state": {"method": "r²SCAN", "program": "dft", "energy_above_hull_meV_per_atom": 72, "magnetic_order": "none"}, "notes_on_the_results": {"notes": ["Its phonons live so long that scattering by electrons, which is left out, may well dominate. So the conductivity may be several times too high, and fall too fast with temperature.", "The conductivity would be 17% higher without four-phonon scattering, and 28% lower in the relaxation-time approximation.", "Our own correction for the longest sound waves, which phono3py's mesh samples poorly, gives 3% of the conductivity.", "A separate calculation of its harmonic spectrum, by frozen waves, found no imaginary mode at its own wavevectors."]}, "run_times": {"this_property": ["Drawing of randomly displaced supercells: 1 s on 4 vCPUs (AMD EPYC).", "r²SCAN single point, 86 runs: from 6 s (18 atoms, 108 k-points) to 67 s (30 atoms, 140 k-points) on 16 vCPUs (AMD EPYC), summing to 23 min.", "r²SCAN single point, 10 runs (18 atoms, 75 k-points): 16 to 21 s each on 4 vCPUs (AMD EPYC), summing to 3.1 min.", "phono3py and FourPhonon, phonon Boltzmann transport with three-phonon scattering and randomly sampled four-phonon processes, after a fit of force constants to given forces (6 atoms, 2,205 three-phonon q-points): 3.7 min on 16 vCPUs (Intel Xeon).", "Together these used 7.4 vCPU-hours."]}}